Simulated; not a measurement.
{"formula": "Ti2MoIr", "space_group": "Fm-3m", "property": "Bader charges", "method": {"name": "r²SCAN, with Bader's analysis of the density", "program": "our DFT code", "known_error": "In our tests on over 100 crystals, our DFT code's and VASP's mean charges of an element differed by 0.01 e in the median, and by about 0.3 e at most, in perchlorates, where our DFT code's match a calculation with all the electrons."}, "notes": ["A Bader charge is not an oxidation state: in a salt it's usually smaller, and in an alloy it also counts how the atoms share the space.", "Our own script averages the atoms' charges, and gives any maximum of the density on a bond between two like atoms of a non-metal or metalloid to those atoms.", "Electrons between the atoms, as in an electride, count as an atom's unless the density has a maximum there.", "The values leave out spin–orbit coupling."], "values": {"mean_charges_e": {"Ti": 1.36, "Mo": -0.5, "Ir": -2.23}, "mean_basin_volumes_Å3": {"Ti": 9.3, "Mo": 18.1, "Ir": 23.4}}, "structure": {"cell": {"a": 6.22}, "sites": [["Ti", "8c", 0.25, 0.25, 0.25], ["Mo", "4a", 0, 0, 0], ["Ir", "4b", 0.5, 0.5, 0.5]], "relaxed_in": "r²SCAN", "starting_structure": "a calculated one from the Materials Project"}, "ground_state": {"method": "r²SCAN", "program": "our DFT code", "energy_above_hull_meV_per_atom": 0, "magnetic_order": "none"}, "run_times": {"this_property": ["Our DFT code, r²SCAN single point with Bader charges (4 atoms, 15×15×15 k-mesh): 15 s on 4 vCPUs (Intel Xeon)."]}}